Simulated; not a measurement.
{"formula": "DyFeO3", "space_group": "Pnma", "property": "lattice thermal conductivity", "of": {"temperature_K": 300}, "method": {"name": "the phonons' Boltzmann equation with three-phonon, four-phonon and isotope scattering but none by spins, and wave-like tunnelling between branches, on forces from r²SCAN+U", "program": "Our DFT code, phono3py 4.13 and FourPhonon 1.3, with our own scripts for the force constants", "known_error": "In our test of r²SCAN near 300 K on 44 crystals that are bonded in three dimensions, it lay typically 13% above single crystals' measured values and 50% above polycrystals', and one in ten was off by a factor of 2. None of those was a metal or a magnet, or held hydrogen."}, "notes": ["The conductivity is a mean over directions, for the perfect lattice as it is at 0 K, whether or not that survives to this temperature.", "The force constants were fitted to the forces in 70 randomly displaced supercells, with Born charges found by perturbation theory in our DFT code with PBEsol+U, on the crystal as relaxed in that, with a U of 3.5 eV on Fe.", "The forces are those of the antiferromagnetic state that was calculated, at 0 K. Heat that the spins carry is left out, and so is their scattering of phonons. That scattering would lower the lattice's part, above all where the spins are disordered. In our test at 300 K, MnF₂, MnO and MnTe, and NiO and Fe₂O₃ with a U, came out at 0.7 to 1.4 times their measured conductivities, but Cr₂O₃ at 3.4 times.", "The strongest bonds set the cubic forces' share, which says little of a loosely held atom.", "The carriers' medians are weighted by the heat that each mode carries, and that of the free path needn't be the product of the other two. These medians follow whichever modes still carry the heat, so more scattering can raise them.", "Branches are counted from the lowest at each wavevector.", "The phonons' mesh has 315 wavevectors, and a listed mode's share of the heat is that of all its equivalent wavevectors together. The modes nearest Γ also stand for the longer waves that the mesh misses, so their shares, and those of the lowest frequencies, depend on the mesh.", "Tunnelling between branches is in the conductivity, and is left out of the shares of the heat and of the medians.", "The 4f levels of Dy, which scatter phonons and hold heat in a real crystal, are left out.", "An element's sites are numbered in the order in which the structure lists them.", "The heat capacity and the diffusivity too are the vibrations' alone.", "Wavevectors q are in the reciprocal axes of the conventional cell.", "Our tests of these vibrations against measurement had no crystal with a partly filled 4f shell in the core.", "The remaining notes are on the crystal's structure and ground state.", "Dy is calculated as trivalent, with its 4f electrons held in the core, so their moment and levels are left out. Its PAW file is pslibrary's, regenerated with an added f projector that was set by agreement with VASP.", "In our tests on oxides, the gap in r²SCAN with a U missed measured ones by 0.5 eV on average, and was about as often too wide as too narrow.", "r²SCAN+U can choose the wrong magnetic order, or give one to a crystal that really has none."], "structure": {"cell": {"a": 5.599, "b": 7.617, "c": 5.272}, "sites": [["Dy", "4c", 0.0696, 0.25, 0.4803], ["Fe", "4a", 0, 0, 0], ["O", "4c", 0.4597, 0.25, 0.6132], ["O", "8d", 0.1956, 0.5581, 0.6928]], "relaxed_in": "r²SCAN+U (U = 2.5 eV on Fe)", "starting_structure": "a measured one from the Crystallography Open Database"}, "values": {"conductivity_W_per_m_K": 5.6, "conductivity_by_axis_W_per_m_K": {"a": 5.5, "b": 5.3, "c": 5.9}, "isotopically_pure_conductivity_W_per_m_K": 5.6, "conductivity_in_100_nm_grains_W_per_m_K": 3.6, "conductivity_by_axis_within_one_100_nm_grain_W_per_m_K": {"a": 3.5, "b": 3.7, "c": 3.7}, "frequency_below_which_heat_is_carried_in_100_nm_grains_cm-1": {"50%": 76, "90%": 294}, "percent_of_heat_by_the_lowest_three_branches_in_100_nm_grains": 56, "lattice_thermal_diffusivity_mm2_per_s": 1.9, "isochoric_heat_capacity_MJ_per_m3_K": 2.93, "heat_carriers": {"median_free_path_nm": 52, "median_speed_km_per_s": 2.9, "median_lifetime_ps": 16, "percent_of_heat_capacity_that_carries_half_the_heat": 0.4}, "frequency_below_which_heat_is_carried_cm-1": {"50%": 61, "90%": 236}, "percent_of_heat_by_frequency_cm-1": {"0 to 50": 34, "50 to 100": 42, "100 to 150": 6, "150 to 200": 3, "200 to 250": 6, "250 to 300": 3, "300 to 350": 1, "over 350": 5}, "percent_of_heat_by_branch": {"1": 19, "2": 23, "3": 30, "4": 3, "5": 1, "6": 1, "7 to 60": 24}, "modes_that_carry_the_most_heat": [{"branch": 3, "at": "q = (0, 0, 1/9)", "equivalent_wavevectors": 2, "frequency_cm-1": 44, "speed_km_per_s": 6.0, "lifetime_ps": 62, "percent_of_heat": 7.6}, {"branch": 3, "at": "q = (1/7, 0, 0)", "equivalent_wavevectors": 2, "frequency_cm-1": 54, "speed_km_per_s": 5.8, "lifetime_ps": 35, "percent_of_heat": 5.4}, {"branch": 3, "at": "q = (1/7, 1/5, 0)", "equivalent_wavevectors": 4, "frequency_cm-1": 76, "speed_km_per_s": 5.3, "lifetime_ps": 19, "percent_of_heat": 4.1}, {"branch": 3, "at": "q = (0, 1/5, 1/9)", "equivalent_wavevectors": 4, "frequency_cm-1": 66, "speed_km_per_s": 5.1, "lifetime_ps": 20, "percent_of_heat": 3.9}, {"branch": 3, "at": "q = (1/7, 0, 1/9)", "equivalent_wavevectors": 4, "frequency_cm-1": 68, "speed_km_per_s": 5.6, "lifetime_ps": 14, "percent_of_heat": 3.1}, {"branch": 3, "at": "q = (0, 1/5, 0)", "equivalent_wavevectors": 2, "frequency_cm-1": 50, "speed_km_per_s": 5.2, "lifetime_ps": 24, "percent_of_heat": 3.1}, {"branch": 1, "at": "q = (1/7, 0, 1/9)", "equivalent_wavevectors": 4, "frequency_cm-1": 35, "speed_km_per_s": 2.9, "lifetime_ps": 48, "percent_of_heat": 3.0}, {"branch": 2, "at": "q = (1/7, 1/5, 1/9)", "equivalent_wavevectors": 8, "frequency_cm-1": 46, "speed_km_per_s": 2.9, "lifetime_ps": 23, "percent_of_heat": 2.6}], "heat_capacity_weighted_anharmonic_linewidth_percent_of_frequency": 2.4, "cubic_forces_at_classical_thermal_displacements_percent_of_harmonic": 14, "four_phonon_percent_of_heat_carrying_phonons_scattering": 9, "tunnelling_percent_of_conductivity": 8}, "ground_state": {"method": "r²SCAN+U", "program": "our DFT code", "energy_above_hull_meV_per_atom": 0, "magnetic_order_without_4f_moments": "antiferromagnetic"}, "notes_on_the_results": {"notes": ["The conductivity would be 9% higher without four-phonon scattering, and unchanged in the relaxation-time approximation.", "Our own correction for the longest sound waves, which phono3py's mesh samples poorly, gives 17% of the conductivity.", "The grains' walls are taken to scatter every phonon. The conductivity in grains includes 0.47 W/(m K) of tunnelling, which was calculated again with the walls' scattering added to the modes' widths. The values by axis within one grain include tunnelling.", "Tunnelling isn't calculated again for the mean values without four-phonon scattering and with one isotope of each element, but is held at 0.47 W/(m K).", "By the fitted force constants, the lowest optical mode at Γ is 80 cm⁻¹, moving the atoms mostly along b, with 81% of its kinetic energy on Dy and 11% on O (11% on O2); and the lowest mode of the waves that double the cell, at q = (0, 1/2, 0), is 68 cm⁻¹, moving the atoms mostly along c, with 70% of its kinetic energy on Dy, 16% on Fe and 14% on O. A mode can be low because its atoms are heavy, so these shares needn't show which atom is held most loosely.", "A separate calculation of its harmonic spectrum, by frozen waves, found no imaginary mode at its own wavevectors."]}, "run_times": {"this_property": ["Drawing of randomly displaced supercells: 2 s on 4 vCPUs (AMD EPYC).", "Our DFT code, r²SCAN+U single point, 74 runs (spin-polarised): from 10 s (60 atoms, 6 k-points) to 56 s (100 atoms, 2×2×2 k-mesh) on 16 vCPUs (AMD EPYC), summing to 33 min.", "Our DFT code, PBEsol+U single point (20 atoms, 54 k-points, spin-polarised): 30 s on 4 vCPUs (Intel Xeon).", "Our DFT code, PBEsol+U single point (20 atoms, 180 k-points, spin-polarised): 24 s on 16 vCPUs (Intel Xeon).", "Our DFT code, PBEsol+U relaxation (20 atoms, 54 k-points, spin-polarised, 6 steps): 40 s on 16 vCPUs (Intel Xeon).", "Our DFT code, PBEsol+U single point with band energies, 2 runs (20 atoms, 180 k-points, spin-polarised): 27 s (bands at 5 k-points) and 41 s (bands at 102 k-points) on 16 vCPUs (Intel Xeon).", "Our DFT code, PBEsol+U DFPT permittivity and Born charges with their ground state (20 atoms, 72 k-points, 288-point k-mesh for the field's response in a reduced basis, spin-polarised): 5.5 min on 16 vCPUs (AMD EPYC).", "phono3py and FourPhonon, phonon Boltzmann transport with three-phonon scattering and randomly sampled four-phonon processes, after a fit of force constants to given forces (20 atoms, 315 three-phonon q-points): 4.7 min on 16 vCPUs (AMD EPYC).", "Together these used 12 vCPU-hours."]}}